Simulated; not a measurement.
{"material": "amorphous SiO₂/largely crystalline HfO₂ with an oxide layer of 75% Nb and 25% Th", "family": "dipole layers between amorphous silica and largely crystalline hafnia", "design": {"dopant": "Nb", "codopant": "Th", "share": 25}, "added_cations_1e14_per_cm2": {"Nb": 5.44, "Th": 1.81}, "method": "Learned potentials made this structure. NEP89 quenched the two films, and PET-MAD relaxed them, and then, with every mass set to 25 u, melted the middle of the stack at 5000 K, held it at 3200 K for 4.5 ps, cooled it to 1400 K in 9 ps and then to 100 K, and relaxed it. r²SCAN at 500 eV (PAW, Γ point, dipole correction) then relaxed it for up to 12 steps, towards 0.12 eV/Å. Atoms tagged 0 stayed where the potentials put them, and those tagged 2 moved as one body. The undoped stacks' and crystalline oxides' values were calculated beforehand in the DFT code, with the same PAW files. A threshold shift is the vacuum step of a blank, which is the same stack with a layer of HfO₂, less this stack's.", "check_against_measurements": "This method missed its check: for six elements, differences between mean shifts were 0.32 V off, where 0.25 was allowed and predicting no change gives 0.44. That supports a large change's direction, and not its size. The other quantities are unchecked. No measured shift was compared for Nb. No measured shift was compared for Th.", "limits": "There is no silicon channel, gate metal or fixed charge, and the layer was put at the interface by hand. The potentials have no explicit long-range electrostatics. PET-MAD's energies favour large dipoles more than r²SCAN's do, so it probably exaggerates differences between layers. The slab's free faces can set its gap. The melt's height is fixed by an assumed volume for each oxide, which the added thickness mostly repeats.", "note": "This is one small glass. Its step scatters from glass to glass by 0.6 to 1.2 V, depending on the layer, so only the mean of many is a prediction. A state's shares are as the DFT code divides it among the atoms, and another division would give other shares.", "zero_of_the_shifts": "The blank only adds HfO₂ to HfO₂, which should shift nothing, yet its vacuum step lies 0.26 ± 0.05 V from that of the stack with no layer, for an unknown cause. So the zero of these shifts is unsure by about that much, and those from the blank were mostly more negative than the measured ones. This layer's mean shift is negative from the blank and positive from the stack with no layer, so the calculation doesn't show which way it moves a threshold.", "threshold_shift_of_all_cells_V": {"mean": -0.131, "standard_error": 0.058, "cells": 126, "mean_from_the_stack_with_no_layer": 0.15}, "r2SCAN": {"vacuum_step_hafnia_less_silica_eV": -1.499, "slab_gap_eV": 3.131, "highest_filled_state_shares": {"O": 0.94, "Si": 0.0, "Hf": 0.03, "Nb": 0.01, "Th": 0.01}, "lowest_empty_state_shares": {"O": 0.29, "Si": 0.0, "Hf": 0.04, "Nb": 0.67, "Th": 0.0}, "threshold_shift_V": 0.354, "largest_force_left_eV_per_angstrom": 0.1, "dopants": {"Nb": {"effective_coordination_number": 4.89, "oxygen_bond_angstrom": 1.936, "share_of_its_oxygens_on_Si": 0.26, "share_of_its_oxygens_on_Hf": 0.59}, "Th": {"effective_coordination_number": 5.4, "oxygen_bond_angstrom": 2.321, "share_of_its_oxygens_on_Si": 0.33, "share_of_its_oxygens_on_Hf": 0.58}}, "Si_O_Si_bridges": 44, "oxygens_on_one_Si": 9, "O_O_bonds": 0}, "structure_from_the_learned_potentials": {"cell_angstrom": [10.5, 10.5, 30.0], "elements": "O O O O O O O O O Si O O Si Si O Si Si Si O O O O O O O Si O O O O O Si O O O O O O O O O O Si Si Si O Si O O O Si O O O Si Si O O Si Si Si O Si O Si Si O O Si O Si Si O Hf O O Hf Hf Hf O O Hf Hf O O O O Hf O O O O Hf Hf Hf Hf Hf O O O O Hf Hf O O O Hf O Hf O O O Hf Hf O O Hf O O Hf O Hf O O O Hf Hf O O O O O O Hf O O O O O O O O O O O O O O Nb O Th O Nb O O O O O Nb O O Nb O O Nb O O Th Nb O O", "tags": "011011101101010001010010001001110010000111001101111111010001000001001111211122121221111211221111112221122222122211212222221212211111221222121111111111111111111111111111111", "positions_angstrom": [[2.528, 2.356, 7.927], [2.617, 8.211, 10.974], [10.106, 0.44, 10.809], [9.384, 2.866, 5.654], [7.104, 2.506, 13.209], [0.068, 3.729, 12.013], [5.298, 8.095, 18.639], [5.701, 1.542, 8.312], [3.881, 1.777, 10.268], [2.523, 8.736, 9.44], [9.777, 0.232, 5.924], [0.087, 6.442, 12.094], [1.121, 2.605, 8.701], [7.473, 1.784, 11.814], [4.651, 5.591, 5.385], [5.046, 5.304, 8.539], [5.757, 1.38, 6.7], [10.393, 9.852, 9.703], [10.267, 6.33, 7.74], [8.079, 4.912, 15.87], [6.161, 8.542, 8.042], [0.676, 4.146, 8.545], [6.33, 8.623, 13.319], [8.3, 8.687, 6.373], [2.06, 7.514, 8.525], [2.782, 2.344, 6.309], [9.266, 8.842, 12.915], [6.246, 7.569, 5.599], [6.214, 5.723, 7.507], [10.219, 8.397, 10.454], [1.471, 9.937, 9.232], [9.722, 5.071, 11.791], [2.756, 3.814, 5.621], [6.211, 10.37, 6.225], [6.284, 2.161, 10.813], [10.495, 1.789, 7.86], [9.468, 9.701, 8.379], [2.093, 6.323, 6.216], [4.251, 1.66, 6.086], [4.043, 9.176, 9.15], [1.078, 2.28, 10.266], [6.194, 8.63, 10.694], [6.706, 8.83, 6.545], [8.045, 3.649, 6.241], [2.59, 9.112, 12.304], [3.92, 2.314, 12.868], [3.29, 5.213, 6.203], [7.519, 0.156, 12.023], [8.761, 2.403, 11.116], [4.92, 6.648, 9.467], [3.823, 1.151, 11.773], [5.31, 3.986, 9.422], [2.516, 0.202, 12.013], [8.62, 5.305, 13.085], [1.117, 7.121, 7.254], [7.996, 5.876, 14.545], [1.428, 1.684, 5.66], [7.371, 4.934, 5.413], [9.78, 4.975, 8.506], [10.361, 2.108, 11.395], [6.162, 5.963, 5.902], [6.855, 2.518, 6.264], [9.676, 9.382, 6.808], [8.59, 4.231, 7.681], [10.389, 1.69, 6.228], [5.348, 8.223, 9.369], [3.717, 4.89, 7.733], [0.492, 8.458, 6.563], [6.285, 9.602, 12.002], [9.325, 5.197, 10.131], [5.25, 2.375, 9.619], [10.336, 8.007, 12.0], [3.593, 9.052, 24.615], [3.614, 4.288, 19.104], [5.395, 3.211, 15.799], [8.919, 10.494, 15.116], [1.844, 2.651, 24.185], [1.845, 7.9, 24.183], [9.11, 0.881, 17.125], [7.096, 6.611, 24.552], [3.675, 2.782, 20.64], [3.593, 5.236, 23.085], [5.344, 7.899, 24.184], [2.08, 0.406, 18.797], [7.623, 9.541, 17.148], [0.064, 9.872, 17.437], [7.137, 5.537, 21.026], [0.098, 10.487, 23.084], [9.369, 2.754, 18.571], [7.35, 1.869, 17.115], [0.092, 3.802, 24.609], [5.343, 9.367, 22.796], [1.935, 1.653, 20.45], [5.377, 1.667, 20.323], [5.428, 6.659, 20.44], [0.005, 9.314, 19.416], [5.313, 1.467, 16.724], [5.349, 0.211, 18.786], [0.095, 6.612, 24.551], [3.595, 1.362, 24.558], [1.845, 4.116, 22.793], [7.08, 9.385, 19.22], [3.59, 9.41, 19.291], [8.846, 9.37, 22.792], [1.846, 1.389, 22.603], [8.847, 6.641, 22.597], [8.844, 2.649, 24.178], [0.095, 9.054, 24.609], [8.793, 1.709, 20.483], [7.091, 3.8, 24.604], [5.341, 1.388, 22.597], [7.095, 1.36, 24.548], [8.767, 6.722, 20.498], [1.855, 6.874, 20.519], [5.344, 6.638, 22.6], [1.241, 10.153, 14.995], [5.342, 2.65, 24.178], [8.844, 4.119, 22.79], [8.85, 1.391, 22.596], [0.094, 5.235, 23.083], [1.847, 6.638, 22.6], [7.094, 10.484, 23.082], [0.098, 2.794, 20.794], [3.594, 3.803, 24.611], [8.821, 8.208, 19.068], [7.093, 5.236, 23.083], [3.594, 10.485, 23.089], [0.016, 5.364, 20.992], [6.005, 0.098, 15.353], [8.773, 0.265, 19.07], [3.59, 5.431, 20.824], [3.6, 0.239, 20.882], [1.847, 9.364, 22.791], [8.846, 7.902, 24.18], [7.038, 0.248, 20.882], [3.594, 6.611, 24.555], [0.094, 1.361, 24.555], [5.342, 4.117, 22.789], [1.552, 5.477, 19.058], [7.095, 9.052, 24.608], [7.117, 2.744, 20.14], [0.046, 7.841, 20.852], [3.702, 7.935, 20.675], [8.262, 7.447, 14.97], [3.714, 6.64, 15.231], [0.014, 1.397, 12.979], [5.792, 7.895, 15.853], [3.651, 8.588, 13.358], [4.859, 7.141, 13.79], [4.968, 2.763, 18.45], [5.377, 3.721, 13.666], [1.787, 8.381, 19.168], [7.198, 9.112, 15.382], [9.043, 5.296, 18.944], [6.376, 5.842, 14.181], [0.408, 1.742, 16.55], [3.324, 1.227, 16.426], [3.58, 6.004, 17.809], [4.186, 7.452, 16.908], [1.066, 8.8, 12.83], [0.181, 0.242, 20.874], [0.146, 4.186, 19.42], [4.977, 0.027, 11.977], [1.805, 3.094, 18.943], [10.28, 10.275, 13.793], [6.967, 7.991, 20.649], [5.596, 5.215, 18.992], [7.294, 4.059, 17.881], [1.675, 0.43, 16.722], [4.371, 5.828, 12.696], [3.227, 9.022, 17.157]]}, "structure_after_r2SCAN": {"cell_angstrom": [10.5, 10.5, 30.0], "elements": "O O O O O O O O O Si O O Si Si O Si Si Si O O O O O O O Si O O O O O Si O O O O O O O O O O Si Si Si O Si O O O Si O O O Si Si O O Si Si Si O Si O Si Si O O Si O Si Si O Hf O O Hf Hf Hf O O Hf Hf O O O O Hf O O O O Hf Hf Hf Hf Hf O O O O Hf Hf O O O Hf O Hf O O O Hf Hf O O Hf O O Hf O Hf O O O Hf Hf O O O O O O Hf O O O O O O O O O O O O O O Nb O Th O Nb O O O O O Nb O O Nb O O Nb O O Th Nb O O", "tags": "011011101101010001010010001001110010000111001101111111010001000001001111211122121221111211221111112221122222122211212222221212211111221222121111111111111111111111111111111", "positions_angstrom": [[2.528, 2.356, 7.927], [2.749, 8.184, 10.896], [10.194, 0.193, 11.002], [9.384, 2.866, 5.654], [7.262, 2.441, 13.149], [0.108, 3.676, 11.864], [5.388, 7.726, 18.303], [5.701, 1.542, 8.312], [3.896, 1.719, 10.26], [2.541, 8.752, 9.392], [9.777, 0.232, 5.924], [0.184, 6.299, 11.995], [1.121, 2.605, 8.701], [7.53, 1.742, 11.732], [4.651, 5.591, 5.385], [5.046, 5.304, 8.539], [5.757, 1.38, 6.7], [10.409, 9.745, 9.706], [10.267, 6.33, 7.74], [8.112, 4.685, 15.644], [6.161, 8.542, 8.042], [0.676, 4.146, 8.545], [6.4, 8.486, 13.116], [8.3, 8.687, 6.373], [2.06, 7.514, 8.525], [2.782, 2.344, 6.309], [9.231, 8.655, 12.67], [6.246, 7.569, 5.599], [6.214, 5.723, 7.507], [10.292, 8.219, 10.288], [1.468, 9.938, 9.226], [9.751, 4.998, 11.68], [2.756, 3.814, 5.621], [6.211, 10.37, 6.225], [6.271, 2.23, 10.851], [10.495, 1.789, 7.86], [9.468, 9.701, 8.379], [2.093, 6.323, 6.216], [4.251, 1.66, 6.086], [4.032, 9.214, 9.031], [1.069, 2.12, 10.223], [6.156, 8.63, 10.603], [6.706, 8.83, 6.545], [8.045, 3.649, 6.241], [2.616, 9.006, 12.263], [3.867, 2.242, 12.847], [3.29, 5.213, 6.203], [7.536, 0.109, 11.884], [8.818, 2.241, 10.924], [4.874, 6.653, 9.437], [3.804, 1.078, 11.76], [5.298, 3.977, 9.414], [2.517, 0.104, 12.002], [8.653, 5.168, 12.909], [1.117, 7.121, 7.254], [8.044, 5.686, 14.369], [1.428, 1.684, 5.66], [7.371, 4.934, 5.413], [9.78, 4.975, 8.506], [10.393, 2.068, 11.379], [6.162, 5.963, 5.902], [6.855, 2.518, 6.264], [9.676, 9.382, 6.808], [8.59, 4.231, 7.681], [10.389, 1.69, 6.228], [5.294, 8.22, 9.31], [3.717, 4.89, 7.733], [0.492, 8.458, 6.563], [6.294, 9.57, 11.899], [9.275, 5.174, 10.083], [5.243, 2.368, 9.618], [10.354, 7.838, 11.846], [3.679, 8.653, 24.252], [3.668, 3.931, 18.764], [5.43, 2.971, 15.564], [8.958, 10.286, 14.792], [1.93, 2.252, 23.822], [1.931, 7.501, 23.819], [9.155, 0.595, 16.811], [7.182, 6.212, 24.188], [3.734, 2.411, 20.31], [3.679, 4.837, 22.721], [5.43, 7.5, 23.82], [2.112, 0.026, 18.475], [7.69, 9.297, 16.845], [0.133, 9.56, 17.056], [7.233, 5.155, 20.648], [0.184, 10.088, 22.721], [9.427, 2.4, 18.269], [7.406, 1.587, 16.819], [0.178, 3.403, 24.245], [5.429, 8.968, 22.432], [2.006, 1.276, 20.108], [5.434, 1.296, 19.986], [5.508, 6.304, 20.09], [0.093, 8.96, 19.04], [5.365, 1.189, 16.407], [5.42, -0.146, 18.441], [0.181, 6.213, 24.188], [3.682, 0.963, 24.194], [1.931, 3.716, 22.43], [7.16, 9.035, 18.879], [3.654, 9.05, 18.933], [8.933, 8.971, 22.428], [1.932, 0.99, 22.24], [8.934, 6.242, 22.234], [8.93, 2.25, 23.814], [0.181, 8.655, 24.246], [8.866, 1.337, 20.149], [7.178, 3.401, 24.241], [5.427, 0.988, 22.234], [7.182, 0.961, 24.185], [8.854, 6.366, 20.13], [1.932, 6.506, 20.153], [5.43, 6.239, 22.236], [1.228, 10.043, 14.612], [5.429, 2.251, 23.815], [8.93, 3.72, 22.427], [8.936, 0.992, 22.232], [0.18, 4.836, 22.72], [1.933, 6.238, 22.236], [7.181, 10.085, 22.719], [0.173, 2.43, 20.47], [3.68, 3.404, 24.247], [8.901, 7.856, 18.7], [7.179, 4.837, 22.719], [3.68, 10.086, 22.725], [0.109, 4.992, 20.64], [6.093, -0.114, 15.023], [8.867, -0.091, 18.739], [3.665, 5.06, 20.476], [3.679, -0.139, 20.53], [1.933, 8.965, 22.428], [8.932, 7.503, 23.816], [7.123, -0.133, 20.534], [3.68, 6.212, 24.191], [0.181, 0.962, 24.191], [5.428, 3.718, 22.425], [1.624, 5.094, 18.713], [7.181, 8.653, 24.245], [7.183, 2.362, 19.83], [0.126, 7.48, 20.481], [3.781, 7.571, 20.313], [8.355, 7.238, 14.766], [3.889, 6.226, 14.923], [-0.002, 1.479, 12.957], [5.843, 7.702, 15.545], [3.66, 8.45, 13.321], [4.931, 6.995, 13.522], [5.04, 2.411, 18.159], [5.439, 3.626, 13.469], [1.863, 8.003, 18.805], [7.288, 8.901, 15.065], [9.162, 4.956, 18.587], [6.445, 5.685, 13.96], [0.45, 1.496, 16.284], [3.385, 0.876, 16.167], [3.629, 5.665, 17.507], [4.281, 7.102, 16.601], [1.068, 8.64, 12.654], [0.257, -0.135, 20.528], [0.228, 3.801, 19.084], [4.991, -0.006, 11.977], [1.869, 2.712, 18.601], [10.28, 10.192, 13.401], [7.059, 7.616, 20.294], [5.644, 4.871, 18.648], [7.351, 3.732, 17.622], [1.688, 0.162, 16.38], [4.536, 5.741, 12.338], [3.304, 8.648, 16.804]]}, "run_times": ["melt and quench of 2 cells with the learned potential PET-MAD, 64 runs (171 atoms): 2,318 to 5,538 s each on 4 vCPUs (AMD EPYC, Intel Xeon).", "r²SCAN relaxation, 128 runs (171 atoms): 137 to 704 s each on 16 vCPUs (AMD EPYC, Intel Xeon).", "HSE06 single point, 4 runs (171 atoms): 494 to 1,164 s each on 16 vCPUs (AMD EPYC, Intel Xeon)."]}